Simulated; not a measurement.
{"formula": "GdAg2", "space_group": "I4/mmm", "property": "relaxed structure and ground state", "method": {"name": "vdW-DF2", "program": "VASP 6.6.1", "in_general": "The crystal is relaxed with density functional theory in VASP, a plane-wave PAW code, using vdW-DF2, a nonlocal van der Waals functional, with spin. DFT starts from a learned potential's guess (PET-MAD or PET-OMat) where that lies near the starting structure, and from the starting structure too where the guess goes far. A few collinear magnetic orders are tried wherever a moment survives, and the relaxation keeps the starting symmetry unless such an order lowers it. All this is at 0 K, for perfectly ordered crystals, without zero-point energy, spin–orbit coupling or a Hubbard U. VASP gives the energies, forces and stresses, and our own optimiser moves the atoms and the cell, with the stress corrected for the finite cutoff."}, "structure": {"cell": {"a": 3.946, "c": 9.572}, "sites": [["Gd", "2a", 0, 0, 0], ["Ag", "4e", 0, 0, 0.3338]], "relaxed_in": "vdW-DF2", "starting_structure": "a measured one from the Crystallography Open Database", "before_relaxation": {"space_group": "I4/mmm", "cell": {"a": 3.743, "c": 9.352}, "sites": [["Gd", "2a", 0, 0, 0], ["Ag", "4e", 0, 0, 0.327]]}}, "values": {"volume_Å3_per_atom": 24.84, "density_g_per_cm3": 8.31, "formation_energy_eV_per_atom": -0.365, "band_gap_eV": 0.0, "magnetic_order": "antiferromagnetic", "net_spin_moment_μB_per_formula_unit": 0.0, "largest_atomic_spin_moment_μB": 6.93}, "measured": ["Measured at an unlisted temperature: a = 3.743 Å and c = 9.352 Å (Gignoux et al., Journal of Magnetism and Magnetic Materials, 1991; COD 1509804). The relaxed volume is 13.8% larger. In the measured cell, the relaxed fractional coordinates put every atom within 0.07 Å of its measured place."], "notes_on_the_results": {"notes": ["Relaxed GdAg₂: space group I4/mmm, 3 atoms in the primitive cell, 24.84 Å³ per atom, 8.31 g/cm³", "Neighbours: Gd has 10 Ag (2 at 3.19 and 8 at 3.21 Å). Ag has 5 Ag (1 at 3.18 and 4 at 3.22 Å) and 5 Gd (1 at 3.19 and 4 at 3.21 Å). The shortest Gd–Gd distance is 3.95 Å.", "Formation energy: −0.365 eV per atom, from hcp Gd (space group P6_3/mmc, antiferromagnetic in vdW-DF2, unlike the real metal) and fcc Ag (space group Fm-3m).", "Magnetism: antiferromagnetic, with no net moment. Spins are opposed in all of the Gd–Gd pairs at 3.95 Å and in half at 5.54 Å. The spins form alternating (110) layers, 2.8 Å apart. The moments within atomic spheres, whose radii are about 0.4 of each atom's shortest bond and so grow with it, are Gd ±6.93 μB.", "This is the lowest state found from four collinear starts. On the structure relaxed from parallel spins, rougher runs with fewer k-points give the states these energies in meV per Gd, by the share of Gd–Gd pairs that are opposed: this order (all at 3.93 Å and 1/3 at 5.56 Å), −3.5; parallel, 0; half at 3.93 Å and 2/3 at 5.56 Å, +0.4; none at 3.93 Å and 2/3 at 5.56 Å, +3.7. With each relaxed and with the full k-points, this state lies 5.9 meV per Gd below parallel spins.", "Band gap (vdW-DF2): none, so it is a metal. The density of states at the Fermi level, averaged over about 0.1 eV, is 0.88 per eV per atom."]}, "run_times": {"this_calculation": ["VASP, vdW-DF2 single point, 9 runs (spin-polarised): from 39 s (3 atoms, 75 k-points, light settings) to 11 min (6 atoms, 800 k-points) on 16 vCPUs, summing to 27 min.", "The learned potential PET-OMat, finite-difference Hessian to precondition DFT's relaxation, 3 runs: from 7 s (3 atoms) to 7 s (6 atoms) on 4 vCPUs (Intel Xeon), summing to 21 s.", "VASP, vdW-DF2 relaxation, 3 runs (spin-polarised): from 4.2 min (3 atoms, 256 k-points, 4 steps) to 17 min (6 atoms, 800 k-points, 3 steps) on 16 vCPUs, summing to 34 min.", "VASP, vdW-DF2 single point with band energies (6 atoms, 800 k-points, bands at 154 k-points, spin-polarised): 13 min on 16 vCPUs (AMD EPYC).", "Together these used 20 vCPU-hours."]}}